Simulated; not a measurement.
{"formula": "AgBSe2", "space_group": "P-1", "property": "electric field gradients and quadrupole couplings", "method": {"name": "r²SCAN+rVV10", "program": "dft", "known_error": "In our tests on 74 crystals, 83 quadrupole couplings of various elements lay typically 10% from the measured ones, and within 25% four times in five, though small ones can be far off."}, "notes": ["The gradients are for atoms at rest. Vzz is the tensor's principal value of largest size. A coupling is the size of eQVzz/h, for the isotope's tabulated quadrupole moment Q (Stone, IAEA, INDC(NDS)-0833, 2021). A site's number counts its element's sites in the structure's order.", "The remaining notes are on the crystal's structure and ground state.", "r²SCAN+rVV10 puts Cu's and Ag's filled d levels too high, so such a compound's gap is typically 0.6 to 1.1 eV too narrow, and can close."], "caution": "The crystal's structure or ground state is in some doubt; see the notes after the results.", "values": {"sites": {"Ag": {"Vzz_1e21_V_per_m2": 11.8, "asymmetry": 0.16}, "B": {"Vzz_1e21_V_per_m2": 2.23, "asymmetry": 0.33, "Vzz_axis": "at 90° to its shortest bond (to Se)", "isotope": "11B", "quadrupole_coupling_size_MHz": 2.19, "highest_NQR_line_MHz": 1.11}, "Se1": {"Vzz_1e21_V_per_m2": 16.2, "asymmetry": 0.54}, "Se2": {"Vzz_1e21_V_per_m2": 12.4, "asymmetry": 0.36}}}, "structure": {"cell": {"a": 5.354, "b": 5.692, "c": 6.169, "alpha": 93.74, "beta": 90.78, "gamma": 100.59}, "sites": [["Ag", "2i", 0.1284, 0.3733, 0.1389], ["B", "2i", 0.1253, 0.1866, 0.5978], ["Se", "2i", 0.2178, -0.0046, 0.3367], ["Se", "2i", 0.3028, 0.4732, 0.7438]], "relaxed_in": "r²SCAN+rVV10", "starting_structure": "a calculated one from the Alexandria database"}, "ground_state": {"method": "r²SCAN+rVV10", "program": "dft", "energy_above_hull_meV_per_atom": 126, "magnetic_order": "none"}, "notes_on_the_results": {"notes": ["By Löwdin's projections, B's p orbital along the axis of Vzz holds 0.63 electrons, and the two across it 0.82 each on average. These counts move charge from anions to cations, so they compare only between sites with like neighbours, and to about 0.03 electron. In our tests an imbalance of under 0.2 electron followed the gradient poorly.", "The remaining notes are on the crystal's structure and ground state.", "Another structure of this formula, one built by analogy with a form of CuBSe₂, in space group I-42d, lies 81 meV per atom below the crystal."]}, "run_times": {"this_property": ["r²SCAN+rVV10 single point with electric field gradients (8 atoms, 210 k-points): 8 s on 16 vCPUs (AMD EPYC).", "r²SCAN+rVV10 single point (8 atoms, 210 k-points): 7 s on 16 vCPUs (AMD EPYC).", "Together these used 4.0 vCPU-minutes."]}}